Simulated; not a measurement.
{"formula": "K2SnBr4", "space_group": "P2_12_12", "property": "electric field gradients and quadrupole couplings", "method": {"name": "r²SCAN+rVV10", "program": "dft", "known_error": "In our tests on 74 crystals, 83 quadrupole couplings of various elements lay typically 10% from the measured ones, and within 25% four times in five, though small ones can be far off."}, "notes": ["The gradients are for atoms at rest. Vzz is the tensor's principal value of largest size. A coupling is the size of eQVzz/h, for the isotope's tabulated quadrupole moment Q (Stone, IAEA, INDC(NDS)-0833, 2021). A site's number counts its element's sites in the structure's order.", "Spin–orbit coupling is left out, which can move the gradients at and beside Sn. In our tests it moved some heavy elements' by next to nothing, and Bi's in Bi₂Se₃ by over half.", "The remaining notes are on the crystal's structure and ground state.", "The gap of a halide in r²SCAN+rVV10 is typically 25 to 35% too narrow, by our tests."], "caution": "Some of these results are doubtful; see the notes after them.", "structure": {"cell": {"a": 8.145, "b": 13.077, "c": 4.55}, "sites": [["K", "4c", 0.0895, 0.3172, 0.0005], ["Sn", "2a", 0, 0, 0.5141], ["Br", "4c", 0.1322, 0.7913, 0.5027], ["Br", "4c", 0.2342, 0.0502, 0.9867]], "relaxed_in": "r²SCAN+rVV10", "starting_structure": "a guess, made by putting other elements into another crystal's structure, and relaxing or resizing it with learned potentials"}, "values": {"sites": {"K": {"Vzz_1e21_V_per_m2": 1.02, "asymmetry": 0.75, "isotope": "39K", "quadrupole_coupling_size_MHz": 1.48, "highest_NQR_line_MHz": 0.808}, "Sn": {"Vzz_1e21_V_per_m2": -5.39, "asymmetry": 0.61}, "Br1": {"Vzz_1e21_V_per_m2": 9.5, "asymmetry": 0.09, "Vzz_axis": "towards a neighbouring Sn", "isotope": "79Br", "quadrupole_coupling_size_MHz": 70.9, "highest_NQR_line_MHz": 35.5}, "Br2": {"Vzz_1e21_V_per_m2": -10.9, "asymmetry": 0.82, "Vzz_axis": "at 87° to its shortest bond (to Sn)", "isotope": "79Br", "quadrupole_coupling_size_MHz": 81.1, "highest_NQR_line_MHz": 44.9}}}, "ground_state": {"method": "r²SCAN+rVV10", "program": "dft", "energy_above_hull_meV_per_atom": 11, "magnetic_order": "none"}, "notes_on_the_results": {"notes": ["By Löwdin's projections, Br1's p orbital along the axis of Vzz holds 1.78 electrons, and the two across it 1.93 each on average; Br2's p orbital along the axis of Vzz holds 1.93 electrons, and the two across it 1.79 each on average. These counts move charge from anions to cations, so they compare only between sites with like neighbours, and to about 0.03 electron. In our tests an imbalance of under 0.2 electron followed the gradient poorly.", "Where the asymmetry is near 1, Vzz's sign and axis say little.", "The remaining notes are on the crystal's structure and ground state.", "The crystal's relaxation began in space group P2 with 14 atoms in the primitive cell, and ended within 0.03 Å of the higher symmetry of space group P2_12_12."]}, "run_times": {"this_property": ["r²SCAN+rVV10 single point with electric field gradients (14 atoms, 96 k-points): 15 s on 16 vCPUs (AMD EPYC).", "r²SCAN+rVV10 single point (14 atoms, 96 k-points): 26 s on 16 vCPUs (Intel Xeon).", "Together these used 11 vCPU-minutes."]}}